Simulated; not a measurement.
{"formula": "K4Zn2GeSi", "space_group": "Amm2", "property": "refractive index and optical absorption", "method": {"name": "r²SCAN by independent particles, moved to HSE06's gap, without excitons, local fields, phonons or spin–orbit coupling", "program": "dft", "known_error": "In our tests on 54 crystals with direct gaps over 1.2 eV, it missed the refractive index measured below the gap by 3% on average, while Abbe numbers were about a quarter too high, and absorption near the edge was often only half the measured."}, "values": {"refractive_index_at_long_wavelengths": 2.93, "electronic_permittivity": 8.61, "refractive_index_at_589_nm": 4.32, "refractive_index_at_589_nm_by_polarisation": {"along a": 4.98, "along b": 3.14, "along c": 4.63}, "birefringence_at_long_wavelengths": 0.545, "birefringence_at_589_nm": 1.839, "abbe_number": null, "onset_of_direct_absorption_at_1_per_μm_eV": 1.11, "onset_above_band_gap_eV": 0.37, "onset_of_direct_absorption_at_10_per_μm_eV": 2.02, "direct_absorption_at_589_nm_per_μm": 18, "efficiency_of_an_ideal_solar_cell_0.5_μm_thick_by_direct_absorption_percent": 17.3}, "structure": {"cell": {"a": 6.067, "b": 10.425, "c": 7.776}, "sites": [["K", "4d", 0, 0.1679, 0], ["K", "4e", 0.5, 0.1685, 0.2875], ["Zn", "4c", 0.2518, 0, 0.6459], ["Ge", "2a", 0, 0, 0.4079], ["Si", "2b", 0.5, 0, 0.878]], "relaxed_in": "r²SCAN", "starting_structure": "a calculated one from the Open Quantum Materials Database"}, "ground_state": {"method": "r²SCAN", "program": "dft", "energy_above_hull_meV_per_atom": 0, "magnetic_order": "none"}, "notes_on_the_results": {"notes": ["Every transition is moved up by 0.27 eV, which makes the least direct gap 1.06 eV, as in HSE06. The band gap in HSE06 is 0.74 eV, and without phonons nothing is absorbed between the two.", "The transition across r²SCAN's least direct gap, at Γ, is weak: its Kane energy 2|p|²/m is 0.23 eV, as a mean over polarisations (0.00 along a, 0.68 along b and 0.00 along c). The first transition at that point whose mean Kane energy is 1 eV or more lies 0.85 eV higher.", "Some polarisation reaches 1 per μm at 1.06 eV, and at 1.74 eV all of them do, a spread of 0.69 eV. By axis, it is first reached at 1.74 eV along a, 1.06 eV along b and 1.31 eV along c.", "Up to 8 eV, the mean ε₂, smoothed by 0.1 eV, has peaks of 1.3 at 1.4 eV, 16 at 2.5 eV and 6.0 at 5.3 eV.", "Light of 589 nm lies above the direct gap, so the index there is the real part of a complex one, which we haven't tested and which can change fast with the wavelength. The mean index doesn't rise from 656 nm to 486, where it is 3.89 and 3.54, so it has no Abbe number.", "Sunlight (AM1.5G) offers 58.2 mA/cm² above the band gap of 0.74 eV, of which a film 500 nm thick on a mirror, with no reflection at its front, absorbs 41.3 by direct transitions. With only the radiative loss of a perfect absorber with that gap, a film's efficiency would be 17.3%. With so indirect a gap a real film also absorbs with a phonon's help, as silicon does, and could be far more efficient.", "The onsets share the error of HSE06's gap. In our tests on 27 semiconductors to which it gave under 1 eV, HSE06 missed the measured gap by 0.2 eV on average.", "The remaining notes are on the crystal's structure and ground state.", "At its size, the gap in r²SCAN is typically 20 to 40% too narrow, by our tests, and can be under half the real one."]}, "run_times": {"this_property": ["HSE06 single point with band energies (8 atoms, 64 k-points, bands at 2 k-points): 26 s on 16 vCPUs (Intel Xeon).", "r²SCAN single point with independent-particle optics (8 atoms, 144 k-points, 72-point k-mesh for the optics, 83 bands, k·p interpolation between the k-points): 52 s on 4 vCPUs (Intel Xeon).", "r²SCAN single point with independent-particle optics (8 atoms, 144 k-points, 1 k-point for the optics, 14 empty bands): 46 s on 4 vCPUs (Intel Xeon).", "Together these used 13 vCPU-minutes."]}}